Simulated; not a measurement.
{"formula": "MoSbO5", "space_group": "P2_1/c", "property": "Mössbauer parameters", "of": {"nucleus": "121Sb"}, "method": {"name": "r²SCAN", "program": "dft", "known_error": "In our tests its isomer shifts missed 16 measured ones by 0.5 mm/s on average, and its quadrupole couplings missed 83 measured ones of various elements, three of them Sb's, by 10% in the median."}, "notes": ["The parameters are for atoms at rest. Velocities are for the γ ray of 37.13 keV. They are calculated without the U, on the structure and in the magnetic order that r²SCAN+U gave. The coupling is eQVzz, for the ground level's tabulated quadrupole moment Q of −543 mb (Stone, IAEA, INDC(NDS)-0833, 2021).", "The hyperfine field rests on the calculated magnetic order, leaves out its orbital and dipolar parts, and isn't given as a value. At Sb in Pd₂MnSb it was 15% too large (Phys. Rev. C 13, OSTI 7362589).", "The isomer shift is against InSb, from the density at the nucleus by a straight line that is fitted to the measured shifts of 16 sites. In our tests that line put InSb itself at +0.47 mm/s, and not at zero. How well it ranks similar crystals hasn't been tested.", "Spin–orbit coupling is left out, which can move the gradients at and beside Sb. In our tests it moved some heavy elements' by next to nothing, and Bi's in Bi₂Se₃ by over half.", "The gradients are those of the magnetic state, whose order, uneven filling of the orbitals or slight distortion can give a site a gradient or an asymmetry that the structure's symmetry forbids.", "A range runs over a site's atoms, which the magnetic state makes differ.", "The remaining notes are on the crystal's structure and ground state.", "The gap in r²SCAN+U may be too narrow, but a U on Mo or W can also open a gap in a crystal that is really a metal.", "r²SCAN+U can choose the wrong magnetic order, or give one to a crystal that really has none.", "A U can give moments to a compound with one d electron that really has none, as it does the metal SrVO₃, and VO₂, whose ions really pair."], "caution": "The crystal's structure or ground state is in some doubt; see the notes after the results.", "structure": {"cell": {"a": 5.192, "b": 9.807, "c": 7.261, "beta": 108.63}, "sites": [["Mo", "4e", 0.0089, 0.0061, 0.2707], ["Sb", "4e", 0.425, 0.2436, 0.1174], ["O", "4e", 0.1359, 0.1055, 0.0908], ["O", "4e", 0.1648, 0.1015, 0.5116], ["O", "4e", 0.252, 0.6352, 0.8321], ["O", "4e", 0.3173, 0.5927, 0.2866], ["O", "4e", 0.3927, 0.1913, 0.8577]], "relaxed_in": "r²SCAN+U (U = 2.7 eV on Mo)", "starting_structure": "a calculated one from the Alexandria database"}, "values": {"sites": {"Sb": {"isomer_shift_mm_per_s": {"from": 8.42, "to": 8.49}, "quadrupole_coupling_mm_per_s": 4.25, "Vzz_1e21_V_per_m2": -9.69, "asymmetry": 0.23, "Vzz_axis": "towards a neighbouring O", "contact_hyperfine_field_T": null}}}, "ground_state": {"method": "r²SCAN+U", "program": "dft", "energy_above_hull_meV_per_atom": 89, "magnetic_order": "antiferromagnetic"}, "notes_on_the_results": {"notes": ["At Sb the calculation gives a contact hyperfine field of size 4.8 to 56.1 T.", "By Löwdin's projections, Sb's valence shell holds 0.96 s and 1.71 p electrons, of which the p orbital along the axis of Vzz holds 0.57 electrons, and the two across it 0.57 each on average. These counts move charge from anions to cations, so they compare only between sites with like neighbours, and to about 0.03 electron. In our tests an imbalance of under 0.2 electron followed the gradient poorly. In a few test crystals an s electron was worth about −19 mm/s of shift, and a p electron +1.", "The remaining notes are on the crystal's structure and ground state.", "The electrons with a U may settle in several states, and this is the lowest that a search found in this cell.", "A U works against bonds between atoms of Mo or W, and favours moments in their place. In this crystal, atoms of Mo or W have moments, and their polyhedra share edges or faces. Not all such neighbours really bond. But if these do, their moments, their couplings and the gap may be false, and a form with shorter bonds may be more stable. An oxide may also seem much more stable than it is: of 36 with such moments, the U lowered the energy above the hull in 28, and by over 100 meV per atom in 11."]}, "run_times": {"this_property": ["r²SCAN single point, 3 runs (56 atoms, spin-polarised): from 82 s (20 k-points) to 4.1 min (63 k-points) on 16 vCPUs (AMD EPYC), summing to 9.2 min.", "r²SCAN single point with electric field gradients (56 atoms, 63 k-points, spin-polarised): 3.1 min on 16 vCPUs (AMD EPYC).", "Together these used 3.3 vCPU-hours."]}}